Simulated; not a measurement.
{"material": "amorphous Si₂N₂O", "defect": "Gd in place of Si", "method": "These results are calculated by density functional theory, in the hybrid HSE06 unless a key names another functional. The film is modelled by 6 periodic cells, with no surface, which were chosen from 32 for a low energy, a wide gap and few dangling bonds. First the learned potential PET-MAD-S 1.6 quenched 1 from the melt at about 60 K/ps, with springs to keep hot anions from pairing; learned NEP potentials quenched 5 from the melt at about 4 K/ps and a chosen density, with springs against gas molecules, and the learned PET-MAD-S 1.6 annealed those. r²SCAN then aged each by keeping whichever of over 100 local disturbances lowered it, and r²SCAN+rVV10 relaxed it to zero stress. Plain r²SCAN then relaxed its atoms once more. Each site is a random Si atom of a cell. The film only relaxes about the defect, and isn't melted or annealed with it, so an impurity that was there during growth may be bonded otherwise. Our plane-wave PAW DFT code relaxed each charge at fixed volume and spin, first in r²SCAN (500 eV) from distorted starts and from the neighbouring charges' structures, and then in HSE06 (450 eV) from the best of those, at the k-point (¼, ¼, ¼), with Γ too for the band edges. Spin–orbit coupling and zero-point motion are left out. Charged cells have Kumagai and Oba's correction, and vertical levels that of Gake et al., both in our own code, with the film's dielectric constants from perturbation theory in r²SCAN, at Γ in one to three of its cells.", "known_error": "In our tests, mostly on vacancies, H and main-group guests in oxides and nitrides, a site's thermodynamic level in HSE06 moved by 0.05 eV in VASP at the same structures (root mean square), by 0.2 in a cell four times as large, and by 0.2 with 60% more starts, which moved a mean of six sites by 0.1. Most hardly moved, and a few by 1 eV or more. Those starts moved HSE06's vertical levels by 0.4 eV, and formation energies in both HSE06 and r²SCAN by 0.2, apart from two sites in Si₃N₄. Where we compared them, HSE06's gaps of such cells lay from about 1.5 eV under measured ones (SiO₂ and AlN) to about 1 over (Nb₂O₅), so whether a level near an edge is in a real film's gap isn't settled.", "check_against_measurements": "We found no measured level of an identified defect in an amorphous nitride. In HSE06, eleven vertical levels in amorphous oxides were 0.9 eV from measured absorption, photoemission and detrapping energies (root mean square), which misses our bar of 0.6, though an absorption also has the attraction that these leave out. The error in a change was 1.2 eV, against 2.1 for predicting none. HSE06's thermodynamic levels in two silicate glasses failed against redox potentials in melts: under 80% of pairs were in order, and changes were worse than predicting none. A melt compensates each charge and these cells don't, and the errors follow the defect's charge, by about 1 eV for each unit.", "warnings": ["Where a relaxed state has an unpaired hole on the film's anions, its spin was only tried parallel to the 4f shell's."], "definitions": "A level is the Fermi level at which two relaxed charges are equal in energy, whatever barrier lies between them. A vertical level keeps the atoms of its first charge, and has no attraction between electron and hole. Each method's edges are its own highest filled and lowest empty levels of the same cell with nothing added. They can be tail states, and they and the film's own traps can lie on the miscoordinated atoms that a fast quench leaves. U is the level at which a charge gains an electron less that at which it loses one. It is given only at sites where every carrier is on or beside the defect, and the spin on the Gd changes in both steps with no bond between anions made or broken, so its mean needn't be the difference of the mean levels. A carrier counts as spread if under about half of it lies in a sphere of 15 atoms' volume. So small a cell can't hold a shallow, hydrogen-like state. A state with no unpaired electron is spin-restricted. Each method has its own state of each charge, which is the lowest that it found, except that one with a spread carrier has to be 0.7 eV lower to count, and one with a carrier trapped elsewhere 0.5 eV. Charges that weren't tried can be lower, as the film itself can trap further carriers. A bond is any contact within 0.45 Å of the covalent radii's sum that no third atom bridges at over 80°. Formation energies have the Fermi level at the method's own valence edge, and exchange atoms with hcp Gd and Si. They leave out what the glass itself gained, where undoing the defect shows a gain. If the Gd held all the change, its formal valence would be the charge plus 4. An atom's spin or share is that in its Voronoi cell.", "charges_tried": ["0", "−1"], "site": "6 of 6", "place_angstrom": [0.83, 3.27, 7.41], "bonds_of_the_Si_that_was_there_in_r2scan": "O at 1.63, O at 1.64, N at 1.76, N at 1.79 Å", "the_host_cells_atoms_by_number_of_bonds_in_r2scan": {"N": {"3": 44}, "O": {"2": 20, "3": 2}, "Si": {"4": 42, "5": 2}}, "structure_before_relaxing_made_from_the_r2scan_host": {"lattice_angstrom": [[10.602, 0.083, -0.054], [0.084, 11.062, -0.032], [-0.054, -0.032, 10.816]], "positions_angstrom": {"N1": [1.18, 4.73, 6.43], "N2": [1.58, 5.72, 3.87], "N3": [7.95, 3.45, 2.6], "N4": [6.39, 2.63, 0.89], "N5": [0.71, 10.54, 4.69], "N6": [7.68, 6.04, 6.36], "N7": [5.09, 1.87, 3.32], "N8": [0.5, 0.35, 10.41], "N9": [1.75, 10.67, 7.6], "N10": [3.73, 3.99, 5.15], "N11": [10.57, 3.55, 3.62], "N12": [10.17, 7.51, 6.52], "N13": [0.47, 1.92, 6.33], "N14": [1.13, 6.64, 10.46], "N15": [5.77, 1.3, 9.47], "N16": [9.42, 2.08, 1.14], "N17": [5.32, 9.5, 9.59], "N18": [10.58, 5.58, 1.64], "N19": [3.13, 9.51, 5.32], "N20": [6.38, 7.42, 2.72], "N21": [7.07, 0.59, 7.64], "N22": [2.62, 10.17, 10.61], "N23": [6.09, 7.38, 8.45], "N24": [8.04, 8.15, 4.47], "N25": [5.72, 9.97, 3.44], "N26": [0.22, 8.9, 9.09], "N27": [7.38, 8.5, 0.16], "N28": [8.34, 10.9, 10.56], "N29": [8.08, 9.09, 7.98], "N30": [3.73, 8.57, 7.42], "N31": [8.54, 4.3, 10.58], "N32": [3.04, 10.73, 2.77], "N33": [9.77, 10.49, 6.89], "N34": [2.86, 6.34, 1.61], "N35": [1.71, 4.02, 0.22], "N36": [4.87, 0.29, 1.04], "N37": [4.46, 8.61, 1.33], "N38": [9.27, 6.07, 4.09], "N39": [8.59, 10.11, 2.65], "N40": [3.58, 7.42, 9.87], "N41": [3.68, 2.65, 10.72], "N42": [8.71, 1.93, 9.42], "N43": [9.44, 1.37, 3.97], "N44": [8.12, 6.32, 1.61], "O45": [0.46, 10.69, 2.09], "O46": [4.87, 2.58, 7.28], "O47": [5.35, 7.4, 5.78], "O48": [2.03, 2.79, 8.4], "O49": [5.41, 4.29, 3.02], "O50": [7.57, 10.56, 5.29], "O51": [3.0, 5.02, 9.05], "O52": [4.33, 0.14, 7.2], "O53": [5.16, 5.25, 7.16], "O54": [7.67, 3.92, 7.96], "O55": [6.46, 3.69, 5.6], "O56": [5.51, 6.3, 0.45], "O57": [1.63, 7.01, 8.02], "O58": [2.65, 6.65, 5.86], "O59": [9.03, 3.58, 5.77], "O60": [1.61, 8.43, 3.27], "O61": [1.81, 1.58, 1.53], "O62": [2.93, 3.52, 2.62], "O63": [3.9, 7.56, 3.81], "O64": [10.26, 3.92, 8.35], "O65": [10.0, 8.79, 0.72], "O66": [9.3, 6.73, 10.06], "Si67": [0.99, 6.46, 6.71], "Si68": [1.46, 5.56, 0.87], "Si69": [4.6, 0.22, 2.77], "Si70": [0.49, 0.11, 6.39], "Si71": [4.19, 3.35, 3.59], "Si72": [10.58, 5.25, 3.33], "Si73": [7.97, 6.9, 3.22], "Si74": [5.02, 3.87, 6.34], "Si75": [5.09, 8.48, 2.91], "Si76": [1.33, 10.3, 9.33], "Si77": [4.08, 7.1, 0.64], "Si78": [2.56, 2.9, 1.18], "Si79": [10.09, 2.6, 5.0], "Si80": [8.82, 3.58, 9.04], "Si81": [7.42, 0.81, 9.34], "Si82": [8.55, 9.61, 0.88], "Si83": [2.66, 3.58, 9.68], "Si84": [7.76, 4.31, 6.38], "Si85": [2.15, 9.88, 3.95], "Si86": [10.47, 7.86, 10.28], "Si87": [4.6, 8.18, 8.77], "Si88": [8.03, 3.11, 0.84], "Si89": [3.24, 10.12, 6.94], "Si90": [9.8, 8.94, 7.67], "Si91": [5.43, 1.14, 7.81], "Si92": [4.38, 9.95, 0.17], "Si93": [2.38, 5.04, 5.22], "Si94": [8.05, 10.49, 6.83], "Si95": [1.72, 11.09, 1.07], "Si96": [9.41, 2.57, 2.75], "Si97": [3.81, 7.97, 5.78], "Si98": [6.9, 8.67, 9.28], "Si99": [6.31, 2.99, 2.57], "Si100": [2.34, 6.48, 9.31], "Si101": [8.84, 7.02, 5.48], "Si102": [10.1, 10.91, 3.35], "Si103": [6.14, 6.57, 6.96], "Si104": [2.43, 7.05, 3.11], "Si105": [5.16, 1.74, 0.12], "Si106": [7.42, 9.69, 3.92], "Si107": [9.22, 5.72, 0.52], "Si108": [6.75, 7.16, 1.07], "Si109": [9.57, 1.02, 10.62], "Gd110": [0.83, 3.27, 7.41]}}, "gap_in_hse06_ev": 4.62, "gap_in_r2scan_ev": 3.67, "levels": [{"charges": "0/−1", "above_valence_edge_in_hse06_ev": 0.67, "below_conduction_edge_in_hse06_ev": 3.95, "above_valence_edge_in_r2scan_ev": 0.17, "notes_on_hse06": ["Here the spin changes on the atoms beside the Gd, and hardly on the Gd itself."]}], "vertical_levels": [{"from_charge": "0", "to_charge": "−1", "above_valence_edge_in_hse06_ev": 1.82, "below_conduction_edge_in_hse06_ev": 2.8}], "gained_by_the_glass_itself_in_r2scan_ev": 2.32, "states_in_hse06": [{"charge": "0", "unpaired_electrons": 8, "carriers": "on or beside the defect", "lowest_of_the_charges_tried_at_fermi_levels": "below 0.67 eV", "formation_energy_in_r2scan_ev": 1.54, "bonds_of_the_added_Gd": "O at 2.07, N at 2.17, O at 2.41, N at 2.50, N at 2.69, N at 2.91 Å", "atoms_with_most_spin": [{"atom": "Gd110", "spin": 6.99}, {"atom": "N8", "spin": 0.79, "from_the_added_atom_angstrom": 2.7, "bonds": "Si at 1.73, Si at 1.75, Gd at 2.69 Å"}], "other_minima": [{"uncorrected_energy_over_this_in_hse06_ev": 0.31, "unpaired_electrons": 8, "carriers": "some trapped elsewhere in the film"}], "unpaired_electrons_tried_in_either_method": [8], "starts": {"HSE06": 3, "r²SCAN": 11}, "largest_force_ev_per_angstrom": 0.024, "relaxed_positions_of_atoms_that_moved_over_0.15_angstrom": {"N1": [1.0, 4.62, 6.4], "N4": [6.49, 2.51, 0.96], "N5": [0.65, 10.32, 4.55], "N8": [0.41, 0.7, 9.74], "N12": [9.9, 7.29, 6.81], "N13": [0.43, 1.55, 6.11], "N16": [9.5, 2.3, 1.09], "N22": [2.47, 10.21, 10.64], "N27": [7.38, 8.66, 0.13], "N28": [8.46, 11.1, 10.5], "N31": [8.38, 4.48, 10.64], "N33": [9.75, 10.28, 6.8], "N41": [3.89, 2.82, 11.0], "N42": [8.8, 2.22, 9.32], "N44": [8.19, 6.51, 1.62], "O47": [5.45, 7.51, 5.81], "O48": [2.63, 2.66, 8.64], "O49": [5.26, 4.23, 2.96], "O51": [3.19, 5.12, 9.24], "O54": [7.49, 3.99, 7.94], "O56": [5.58, 6.44, 0.42], "O57": [1.43, 6.63, 8.03], "O58": [3.0, 6.51, 5.87], "O59": [8.98, 3.37, 5.89], "O60": [1.73, 8.37, 3.13], "O61": [1.77, 1.5, 1.1], "O62": [2.75, 3.24, 2.76], "O64": [9.97, 4.74, 8.37], "Si67": [0.23, 5.78, 7.35], "Si70": [0.45, -0.12, 6.23], "Si80": [8.64, 3.95, 9.05], "Si81": [7.51, 1.0, 9.27], "Si83": [2.97, 3.65, 9.83], "Si90": [9.72, 8.81, 7.71], "Si93": [2.29, 5.12, 5.4], "Si95": [1.99, 11.0, 1.39], "Si108": [6.8, 7.3, 1.06], "Si109": [9.61, 1.28, 10.56], "Gd110": [0.67, 2.68, 7.94]}}, {"charge": "−1", "unpaired_electrons": 7, "carriers": "on or beside the defect", "lowest_of_the_charges_tried_at_fermi_levels": "above 0.67 eV", "formation_energy_in_r2scan_ev": 1.71, "correction_included_in_hse06_ev": 0.04, "bonds_of_the_added_Gd": "O at 2.08, N at 2.18, N at 2.42, O at 2.46, N at 2.73, N at 2.87 Å", "atoms_with_most_spin": [{"atom": "Gd110", "spin": 7.0}], "unpaired_electrons_tried_in_either_method": [7], "starts": {"HSE06": 1, "r²SCAN": 14}, "largest_force_ev_per_angstrom": 0.014, "relaxed_positions_of_atoms_that_moved_over_0.15_angstrom": {"N1": [0.97, 4.6, 6.35], "N5": [0.66, 10.32, 4.54], "N6": [7.58, 5.97, 6.26], "N8": [0.37, 0.72, 9.69], "N12": [9.9, 7.26, 6.83], "N13": [0.39, 1.55, 6.13], "N16": [9.5, 2.25, 1.07], "N22": [2.48, 10.23, 10.66], "N28": [8.42, 11.1, 10.5], "N31": [8.38, 4.48, 10.65], "N33": [9.74, 10.24, 6.77], "N40": [3.5, 7.55, 9.88], "N41": [3.86, 2.79, 10.98], "N42": [8.71, 2.24, 9.35], "N44": [8.19, 6.51, 1.63], "O48": [2.62, 2.76, 8.58], "O51": [3.25, 5.16, 9.33], "O54": [7.47, 4.01, 7.92], "O57": [1.44, 6.55, 8.04], "O58": [2.99, 6.5, 5.87], "O59": [8.96, 3.38, 5.86], "O60": [1.73, 8.36, 3.12], "O61": [1.78, 1.52, 1.24], "O62": [2.78, 3.33, 2.74], "O64": [9.97, 4.68, 8.36], "Si67": [0.23, 5.72, 7.35], "Si70": [0.44, -0.13, 6.23], "Si80": [8.61, 3.94, 9.05], "Si81": [7.47, 0.98, 9.29], "Si82": [8.56, 9.75, 0.81], "Si83": [2.96, 3.66, 9.82], "Si90": [9.73, 8.79, 7.72], "Si93": [2.27, 5.12, 5.4], "Si95": [2.0, 11.01, 1.38], "Si109": [9.63, 1.23, 10.5], "Gd110": [0.62, 2.51, 8.07]}}]}